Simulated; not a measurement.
{"formula": "Bi4Ge3O12", "space_group": "I-43d", "property": "relaxed structure and ground state", "method": {"name": "PBE", "program": "dft", "in_general": "The crystal is relaxed with density functional theory in a plane-wave PAW code, using PBE, a GGA functional, with spin. DFT starts from a learned potential's guess (PET-MAD or PET-OMat) where that lies near the starting structure, and from the starting structure too where the guess goes far. A few collinear magnetic orders are tried wherever a moment survives, and the relaxation keeps the starting symmetry unless such an order lowers it. All this is at 0 K, for perfectly ordered crystals, without zero-point energy, spin–orbit coupling, a Hubbard U or long-range dispersion forces.", "caveats": ["Spin–orbit coupling, which is left out, may narrow this gap. In our tests on 266 insulators with bismuth, pooled over methods from PBE and r²SCAN to hybrids and G₀W₀, it took 0.45 eV off the gap in the median, and up to 1.7."]}, "structure": {"cell": {"a": 10.706}, "sites": [["Bi", "16c", 0.0888, 0.0888, 0.0888], ["Ge", "12a", 0.375, 0, 0.25], ["O", "48e", 0.0401, 0.1243, 0.6798]], "relaxed_in": "PBE", "starting_structure": "a measured one from the Crystallography Open Database", "before_relaxation": {"space_group": "I-43d", "cell": {"a": 10.524}, "sites": [["Bi", "16c", 0.0875, 0.0875, 0.0875], ["Ge", "12a", 0.375, 0, 0.25], ["O", "48e", 0.0377, 0.1233, 0.6805]]}}, "values": {"volume_Å3_per_atom": 16.15, "density_g_per_cm3": 6.74, "formation_energy_eV_per_atom": -1.463, "band_gap_eV": 3.51, "least_direct_gap_eV": 3.55, "magnetic_order": "none"}, "measured": ["Measured at an unlisted temperature: a = 10.524 Å (Kristallografiya 35, 361, 1990; COD 1536787). The relaxed volume is 5.3% larger. In the measured cell, the relaxed fractional coordinates put every atom within 0.03 Å of its measured place."], "notes_on_the_results": {"notes": ["Relaxed Bi₄Ge₃O₁₂: space group I-43d, 38 atoms in the primitive cell, 16.15 Å³ per atom, 6.74 g/cm³", "Neighbours: Bi has 6 O (3 at 2.20 and 3 at 2.64 Å) [BiO₃ trigonal pyramid]. Ge has 4 O at 1.78 Å [GeO₄ tetrahedron, angles 105 to 119°]. O has 1 Ge at 1.78 Å and 2 Bi at 2.20 and 2.64 Å. The shortest Bi–Ge distance is 3.64 Å and Bi–Bi 3.94 Å.", "Formation energy: −1.463 eV per atom, from rhombohedral Bi (space group R-3m), Ge (space group Fd-3m) and O₂ molecules.", "Magnetism: no moments survive from a start with parallel spins.", "Band gap (PBE): 3.51 eV, indirect, from H to a point near k = (0.5, 0, 0). At their nearest, the two edges' k-points lie 0.29 Å⁻¹ apart. The least direct gap is 3.55 eV, at a point near k = (0.8, 0, 0). Spin–orbit coupling, which is left out, may narrow this gap. In our tests on 266 insulators with bismuth, pooled over methods from PBE and r²SCAN to hybrids and G₀W₀, it took 0.45 eV off the gap in the median, and up to 1.7. Here k is in the reciprocal axes of the conventional cell."]}, "run_times": {"this_calculation": ["The learned potential PET-MAD, first guess at the structure, which DFT may not use (38 atoms): 11 s on 4 vCPUs (AMD EPYC).", "PBE single point, 2 runs (38 atoms): 15 s (4×4×4 k-mesh) and 34 s (3×3×3 k-mesh, spin-polarised) on 4 vCPUs (AMD EPYC).", "PBE relaxation (38 atoms, 3×3×3 k-mesh, 6 steps): 78 s on 4 vCPUs (AMD EPYC).", "PBE single point with band energies, 2 runs (38 atoms, 3×3×3 k-mesh): 18 s (bands at 16 k-points) and 22 s (bands at 23 k-points) on 16 vCPUs (AMD EPYC).", "Together these used 20 vCPU-minutes."]}}